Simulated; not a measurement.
{"formula": "RbCdAlF6", "space_group": "Imma", "property": "band gap", "method": {"name": "HSE06, without phonons or spin–orbit coupling, but for the values that name the coupling", "program": "dft"}, "caution": "The crystal's structure or ground state is in some doubt; see the notes after the results.", "values": {"band_gap_eV": 6.75, "gap_type": "direct", "valence_top_at": "Γ", "conduction_bottom_at": "Γ", "least_direct_gap_eV": 6.75, "band_gap_with_spin_orbit_eV": 6.75}, "structure": {"cell": {"a": 7.183, "b": 7.478, "c": 9.969}, "sites": [["Rb", "4e", 0, 0.25, 0.5988], ["Cd", "4a", 0, 0, 0], ["Al", "4c", 0.25, 0.25, 0.25], ["F", "4e", 0, 0.25, 0.237], ["F", "4e", 0, 0.25, 0.89], ["F", "16j", 0.2422, 0.0807, 0.3777]], "relaxed_in": "r²SCAN", "starting_structure": "a calculated one from the Alexandria database"}, "ground_state": {"method": "r²SCAN", "program": "dft", "energy_above_hull_meV_per_atom": 8, "band_gap_eV": 5.36, "magnetic_order": "none"}, "notes_on_the_results": {"notes": ["Spin–orbit coupling doesn't change the gap in r²SCAN on this structure, and so is taken not to change HSE06's.", "The remaining notes are on the crystal's structure and ground state.", "The crystal lies 8 meV per atom above another structure of this formula, one built by analogy with a form of RbCuAlF₆, in space group Pnma."], "on_the_method": {"known_error": "In our tests on 19 halides to which it gave over 6 eV, HSE06 was 2 eV narrower than the measured gap on average."}}, "run_times": {"this_property": ["HSE06 single point with band energies (18 atoms, 3×3×3 k-mesh, bands at 5 k-points): 24 s on 16 vCPUs (AMD EPYC).", "r²SCAN+SOC single point with band energies (18 atoms, 45 k-points, with a search for the band edges over many further k-points): 33 s on 16 vCPUs (Intel Xeon).", "Together these used 15 vCPU-minutes.", "Of these, the runs added for a study of the band edges with spin–orbit coupling (methods run: r²SCAN+SOC) used 8.8 vCPU-minutes.", "A calculation may also rest on runs that weren't added for it."]}}